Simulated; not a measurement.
{"formula": "Mg3IrO6", "space_group": "R-3", "property": "effective masses", "method": {"name": "HSE06 without spin–orbit coupling or phonons, as the bare bands' conductivity masses, averaged over each edge's carriers at 300 K", "program": "dft"}, "notes": ["Coordinates of k are in the reciprocal axes of the conventional cell.", "The remaining notes are on the crystal's structure and ground state.", "With spin–orbit coupling a gap in r²SCAN is usually too narrow, so it needn't be nearer the real one than the gap without.", "The magnetic orders were compared without spin–orbit coupling, which is strong on Ir, and can change which is lowest.", "r²SCAN can choose the wrong magnetic order, or give one to a crystal that really has none."], "caution": "Some of these results are doubtful; see the notes after them.", "values": {"electron_mass_mₑ": 2.4, "electron_mass_in_the_lightest_direction_mₑ": 2.4, "electron_mass_in_the_heaviest_direction_mₑ": 2.5, "electron_density_of_states_mass_mₑ": 4.5, "effective_density_of_conduction_states_at_300_K_per_cm3": 2.4e+20, "hole_mass_mₑ": 3.4, "hole_mass_in_the_lightest_direction_mₑ": 2.9, "hole_mass_in_the_heaviest_direction_mₑ": 5.8, "hole_density_of_states_mass_mₑ": 9.3, "effective_density_of_valence_states_at_300_K_per_cm3": 7.1e+20}, "structure": {"cell": {"a": 8.58, "c": 10.181}, "sites": [["Mg", "18f", 0.0423, 0.2677, 0.2072], ["Ir", "3a", 0, 0, 0], ["Ir", "3b", 0, 0, 0.5], ["O", "18f", 0.024, 0.1868, 0.8837], ["O", "18f", 0.0241, 0.2005, 0.3991]], "relaxed_in": "r²SCAN", "starting_structure": "a calculated one from the Alexandria database"}, "ground_state": {"method": "r²SCAN", "program": "dft", "energy_above_hull_meV_per_atom": 27, "magnetic_order": "ferrimagnetic"}, "notes_on_the_results": {"notes": ["Electrons at 300 K, from the DFT code's levels in HSE06, without spin–orbit coupling, which isn't set up here for magnets. The sums are on a k-mesh of 2,400 points, which is filled where there are carriers. HSE06's levels were found at 504 distinct points, and give a gap of 1.94 eV. The electrons lie in three valleys at the zone-boundary point k = (0.5, 0, 0.5).", "Over all their valleys, the conductivity mass is 2.49 mₑ in the ab plane and 2.36 along c, with a harmonic mean of 2.45. The density-of-states mass is 4.52 mₑ, and so the complexity factor is 2.5, which is that mass over the conductivity mass's harmonic mean in all three directions, both unrounded, to the power 3/2. Somewhere among the calculated states within 0.1 eV of the edge, the band meets the next of its spin.", "The electrons' edge is of the spin of the negative moments. The density-of-states mass is that of one band with both spins which would hold as many carriers. In these bands the largest site moment is 1.30 μB, against r²SCAN's 1.18 μB. The masses are averaged over any magnetic domains, with the moments held in their order, which a real crystal may have lost at 300 K.", "Holes at 300 K, from the DFT code's levels in HSE06, without spin–orbit coupling, which isn't set up here for magnets. The sums are on a k-mesh of 1,800 points, which is filled where there are carriers. HSE06's levels were found at 431 distinct points, and give a gap of 1.94 eV. The holes lie in six valleys near k = (0, 0.1, 1.25).", "Over all their valleys, the conductivity mass is 2.86 mₑ in the ab plane and 5.84 along c, with a harmonic mean of 3.44. The density-of-states mass is 9.25 mₑ, and so the complexity factor is 4.4, which is that mass over the conductivity mass's harmonic mean in all three directions, both unrounded, to the power 3/2. Somewhere among the calculated states within 0.1 eV of the edge, the band meets the next of its spin.", "The holes' edge is of the spin of the negative moments. The density-of-states mass is that of one band with both spins which would hold as many carriers. In these bands the largest site moment is 1.30 μB, against r²SCAN's 1.18 μB. The masses are averaged over any magnetic domains, with the moments held in their order, which a real crystal may have lost at 300 K.", "Spin–orbit coupling, which is left out, takes much of r²SCAN's gap, so the real masses may be far from these, and even several times lighter.", "Real carriers in bands so narrow often hop as small polarons, which are left out.", "The remaining notes are on the crystal's structure and ground state.", "Its opposed Ir moments are equal, as in an antiferromagnet, and it counts as ferrimagnetic only because no symmetry relates their sites.", "Without a U, the gap in r²SCAN of a compound with moments on an open d shell can be several times too narrow."], "on_the_method": {"known_error": "We have no test on magnets or on bands so narrow, and in our tests on 15 crystals without moments and with gaps over 1 eV, HSE06's electron masses were typically 10% from the measured ones, while holes' are less sure."}}, "run_times": {"this_property": ["HSE06 single point (20 atoms, 32 k-points, spin-polarised): 70 s on 16 vCPUs (AMD EPYC).", "HSE06 single point with band energies, 78 runs (20 atoms, 32 k-points, spin-polarised): from 61 s (bands at 1 k-point) to 8.1 min (bands at 7 k-points) on 16 vCPUs, summing to 4.2 h.", "Together these used 67 vCPU-hours."]}}